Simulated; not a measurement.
{"formula": "Mg3CoNi2", "space_group": "Fd-3m", "property": "relaxed structure and formation energy", "method": {"name": "r²SCAN", "program": "dft", "known_error": "On magnetic metals in our tests, it missed measured formation enthalpies by 0.08 eV per atom and volumes by 2% on average. Its competing phases and elements may have used any of our builds. Put on one zero, their energies agreed within 0.13 meV per atom in nine of ten, but about one magnetic run in fifty ended in another state."}, "notes": ["A learned potential took the relaxation's first steps, and DFT finished it. No distortion of lower symmetry was looked for, except any that an order of spins or orbitals brings, so the crystal may be unstable against one.", "The hull is built from a list of measured and predicted phases of these elements, in the same method. Most of those were relaxed by a learned potential and then loosely by DFT, which in a few left the potential's cell as it was.", "In our tests the cohesive energies of 22 transition metals missed by 0.4 eV per atom on average, and a compound carries its elements' errors in proportion.", "The states at the Fermi level are averaged over about 0.1 eV.", "The formation energy is relative to hcp Mg, ferromagnetic fcc Co (lower in r²SCAN than its usual form) and ferromagnetic fcc Ni.", "Our list of phases has no other structure of this formula, so none was compared.", "r²SCAN puts the magnetic metals Cr, Fe and Co too low in energy beside many of their compounds, so one that has been made can seem unstable, most of all where that element is among its competing phases. In our tests, the formation energies of CoSb, Co₂P, Zr₂Co, HfCo₂, FeGe, FeSi and Cr₃Si lay about 0.1 to 0.2 eV per atom above measured ones, but those of Pt's alloys with Cr or Fe (CrPt₃, FePt, FePt₃ and Fe₃Pt) lay about as far below.", "r²SCAN can give a metal moments that are too large, or that the real one lacks, and can choose the wrong order."], "caution": "Some of these results are doubtful; see the notes after them.", "structure": {"origin_choice": 2, "cell": {"a": 11.281}, "sites": [["Mg", "48f", 0.4245, 0.125, 0.125], ["Co", "16c", 0, 0, 0], ["Ni", "32e", 0.2026, 0.2026, 0.2026]], "relaxed_in": "r²SCAN", "before_relaxation": {"source": "a guess, made by putting other elements into another crystal's structure, and relaxing or resizing it with learned potentials", "space_group": "Fd-3m", "origin_choice": 2, "cell": {"a": 11.267}, "sites": [["Mg", "48f", 0.4235, 0.125, 0.125], ["Co", "16c", 0, 0, 0], ["Ni", "32e", 0.2045, 0.2045, 0.2045]]}}, "values": {"formation_energy_eV_per_atom": -0.078, "energy_above_hull_meV_per_atom": 31, "cohesive_energy_eV_per_atom": 3.27, "band_gap_eV": 0.0, "states_at_fermi_level_per_eV_per_atom": 0.63, "unenhanced_sommerfeld_coefficient_mJ_per_K2_per_mol_of_atoms": 1.49, "density_g_per_cm3": 4.61, "volume_Å3_per_atom": 14.95, "magnetic_order": "ferromagnetic", "kind_of_order_is_decided_in_this_method": false, "net_moment_μB_per_formula_unit": 2.44, "dimensions_of_bonding": 3, "is_polar": false, "nearest_neighbours_Å": {"Co–Ni": 2.41, "Mg–Ni": 2.77}, "neighbours": {"Mg": "4 Ni (2 at 2.77 and 2 at 2.79 Å), 2 Co at 2.80 Å and 8 Mg (4 at 2.93 and 4 at 3.20 Å)", "Co": "6 Ni at 2.41 Å and 6 Mg at 2.80 Å [icosahedron]", "Ni": "3 Co at 2.41 Å, 3 Ni at 2.48 Å and 6 Mg (3 at 2.77 and 3 at 2.79 Å) [icosahedron]"}, "shortest_distances_of_other_pairs_Å": {"Co–Co": 3.99}, "lowest_mixture_of_other_formulas": [{"formula": "Mg2Ni", "space_group": "P6_222", "share_of_atoms": 0.667, "formation_energy_eV_per_atom": -0.123, "structure_is_from": "the Materials Project"}, {"formula": "MgNi2", "space_group": "P6_3/mmc", "share_of_atoms": 0.167, "formation_energy_eV_per_atom": -0.167, "structure_is_from": "the Materials Project"}, {"formula": "Co", "share_of_atoms": 0.167}], "energy_above_that_mixture_meV_per_atom": 31}, "notes_on_the_results": {"notes": ["The relaxed crystal is itself among the listed phases, one built by analogy with a form of Mg₃MnNi₂.", "The magnetic order is undecided, since the lowest states are too close to rank with confidence."]}, "run_times": {"relaxation_and_ground_state": ["The learned potential PET-OMat, first guess at the structure, which DFT may not use (24 atoms): 8 s on 4 vCPUs (AMD EPYC).", "r²SCAN single point, 2 runs (24 atoms, spin-polarised): 62 s (3×3×3 k-mesh) and 75 s (5×5×5 k-mesh, light settings) on 4 vCPUs (Intel Xeon).", "r²SCAN single point, 3 runs (24 atoms, spin-polarised): from 25 s (128 k-points, light settings) to 75 s (8×8×8 k-mesh) on 16 vCPUs (Intel Xeon), summing to 2.5 min.", "r²SCAN relaxation, 2 runs (24 atoms, spin-polarised, 5 steps): 2.4 min (5×5×5 k-mesh) and 3.5 min (8×8×8 k-mesh) on 16 vCPUs (Intel Xeon).", "r²SCAN single point, 2 runs (24 atoms, 5×5×5 k-mesh, light settings): 17 s and 34 s (spin-polarised) on 4 vCPUs (Intel Xeon).", "r²SCAN single point, 6 runs (spin-polarised): from 24 s (24 atoms, 5×5×5 k-mesh, light settings) to 2.5 min (48 atoms, 256 k-points) on 16 vCPUs, summing to 7.8 min.", "r²SCAN relaxation, 3 runs (spin-polarised, 5 steps): from 46 s (24 atoms, 5×5×5 k-mesh) to 4.1 min (48 atoms, 64 k-points) on 16 vCPUs (Intel Xeon), summing to 7.7 min.", "r²SCAN single point with band energies (24 atoms, 8×8×8 k-mesh, bands at 47 k-points, spin-polarised): 2.5 min on 16 vCPUs (Intel Xeon).", "Together these used 7.3 vCPU-hours."]}}